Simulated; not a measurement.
{"formula": "Ag3Mn3TiS8", "space_group": "R-3m", "property": "magnetic ground state among collinear orders", "method": {"name": "r²SCAN", "program": "dft", "known_error": "On metals of V to Ni other than oxides and halides in our tests, it told rightly whether a magnet has a net moment or is an antiferromagnet in 82 of 96, made strong magnets' net moments 14% too large on average, and gave moments to 13 of 22 that have no magnetic order. Its competing phases and elements may have used any of our builds. Put on one zero, their energies agreed within 0.13 meV per atom in nine of ten, but about one magnetic run in fifty ended in another state."}, "notes": ["The moments are spins alone, and a site's is that within a sphere whose radius is about 0.4 of its atom's shortest bond.", "A label such as S1 counts that element's sites, in the structure's order.", "The polarisation is averaged over about 0.1 eV.", "Without a U, r²SCAN can turn an insulating sulfide or selenide with moments into a metal, as r²SCAN did GaV₄S₈ in our tests, though most such metals had no gap in HSE06 either.", "r²SCAN can give a metal moments that are too large, or that the real one lacks, and can choose the wrong order."], "caution": "Some of these results are doubtful; see the notes after them.", "structure": {"cell": {"a": 7.093, "c": 19.056}, "sites": [["Ag", "9d", 0.5, 0, 0.5], ["Mn", "9e", 0.5, 0, 0], ["Ti", "3a", 0, 0, 0], ["S", "6c", 0, 0, 0.2575], ["S", "18h", 0.1668, 0.8332, 0.5957]], "relaxed_in": "r²SCAN", "starting_structure": "a calculated one from the Alexandria database"}, "values": {"magnetic_order": "ferromagnetic", "kind_of_order_is_decided_in_this_method": true, "net_moment_μB_per_formula_unit": 12.0, "magnetisation_T": 0.51, "site_moments_μB": {"Ag": -0.05, "Mn": 3.85, "Ti": 0.21, "S1": -0.05, "S2": -0.07}, "spin_polarisation_at_fermi_level_percent": 100, "whole_band_gap_of_the_insulating_spin_eV": 1.07, "list_of_orders": [{"order": "parallel spins", "energy_meV_per_magnetic_atom": 0}, {"order": "spins opposed in none of the Mn–Mn pairs at 3.55 Å and half at 6.67 Å", "energy_meV_per_magnetic_atom": 21}, {"order": "spins opposed in 2/3 of the Mn–Mn pairs at 3.55 Å and 2/3 at 6.67 Å", "energy_meV_per_magnetic_atom": 21}, {"order": "spins opposed in none of the Mn–Mn pairs at 3.55 Å and all at 6.67 Å", "energy_meV_per_magnetic_atom": 35}]}, "ground_state": {"method": "r²SCAN", "program": "dft", "energy_above_hull_meV_per_atom": 23}, "notes_on_the_results": {"notes": ["By their coarse meshes of k-points, the list's energies can be several meV off.", "This is the lowest state found from nine collinear starts. The list's distances and energies, per Mn, are from rougher runs with fewer k-points, on the structure relaxed from parallel spins. With the two compared states relaxed and with the full k-points, the best other state (spins opposed in 2/3 of the pairs at 3.55 Å and 2/3 at 6.67 Å) lies 17.6 meV per Mn higher. The list leaves out further states, from +52 up.", "It is a half-metal, with its gap in the minority spin."]}}